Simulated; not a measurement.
{"formula": "K2ZrGeS5", "space_group": "Cmc2_1", "property": "spin–orbit splittings at the band edges", "method": {"name": "r²SCAN with spin–orbit coupling", "program": "dft", "known_error": "In our tests on 11 semiconductors with no atom heavier than tellurium, r²SCAN's split-off energies were typically 5% under the measured ones (in Carrier and Wei, arXiv:cond-mat/0403409), while its gaps are usually too narrow, and its spin splittings have had only one test against measurement (Sakano et al., arXiv:1205.3005)."}, "notes": ["The bands, and so the gap, were made self-consistent with spin–orbit coupling, with no atom moved.", "The remaining notes are on the crystal's structure and ground state.", "The gap in r²SCAN+rVV10 is typically 20 to 30% too narrow, by our tests."], "values": {"r²SCAN_gap_without_the_coupling_eV": 1.16, "r²SCAN_gap_with_the_coupling_eV": 1.16, "valence_top_at": "Γ", "conduction_bottom_at": "Γ", "valence_spin_splitting_meV": 0, "valence_spin_splitting_coefficient_α_eV_Å": "under 0.05", "conduction_spin_splitting_meV": 0, "conduction_spin_splitting_coefficient_α_eV_Å": "under 0.05"}, "structure": {"cell": {"a": 3.739, "b": 18.187, "c": 13.435}, "sites": [["K", "4a", 0, 0.1221, 0], ["K", "4a", 0, 0.1331, 0.3576], ["Zr", "4a", 0, 0.2123, 0.6488], ["Ge", "4a", 0, 0.4395, 0.2638], ["S", "4a", 0, 0.0483, 0.6596], ["S", "4a", 0, 0.302, 0.0266], ["S", "4a", 0, 0.3171, 0.2894], ["S", "4a", 0, 0.3379, 0.6778], ["S", "4a", 0, 0.4983, 0.399]], "relaxed_in": "r²SCAN+rVV10", "starting_structure": "a calculated one from the Alexandria database"}, "ground_state": {"method": "r²SCAN+rVV10", "program": "dft", "energy_above_hull_meV_per_atom": 34, "magnetic_order": "none"}, "notes_on_the_results": {"notes": ["Without the coupling, neither edge is a threefold level that lies clear of the other bands, so no split-off energy is given.", "Spins at the valence edge: the band's two branches lie within 1 meV of each other. Near Γ they have no splitting that is linear in k, or one with a coefficient under 0.05 eV Å. The fit gives about 0.023, which is too small to be resolved here.", "Spins at the conduction edge: the band's two branches lie within 1 meV of each other. Near Γ they have no splitting that is linear in k, or one with a coefficient under 0.05 eV Å. The fit gives about 0.008, which is too small to be resolved here."]}, "run_times": {"this_property": ["r²SCAN single point, 2 runs (18 atoms): 12 s (20 k-points) and 38 s (80 k-points) on 4 vCPUs (Intel Xeon).", "r²SCAN single point with band energies (18 atoms, 20 k-points, bands at 52 k-points): 20 s on 16 vCPUs (Intel Xeon).", "r²SCAN single point with band energies (18 atoms, 20 k-points, bands at 5 k-points): 18 s on 4 vCPUs (Intel Xeon).", "r²SCAN+SOC single point with band energies (18 atoms, 20 k-points, with a search for the band edges over many further k-points): 3.3 min on 16 vCPUs (Intel Xeon).", "Together these used 63 vCPU-minutes."]}}